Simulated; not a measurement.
{"formula": "Ni5Pt6As", "space_group": "Immm", "property": "Bader charges", "method": {"name": "r²SCAN, with Bader's analysis of the density", "program": "our DFT code", "known_error": "In our tests on over 100 crystals, our DFT code's and VASP's mean charges of an element differed by 0.01 e in the median, and by about 0.3 e at most, in perchlorates, where our DFT code's match a calculation with all the electrons."}, "notes": ["A Bader charge is not an oxidation state: in a salt it's usually smaller, and in an alloy it also counts how the atoms share the space.", "Our own script averages the atoms' charges, and gives any maximum of the density on a bond between two like atoms of a non-metal or metalloid to those atoms.", "Electrons between the atoms, as in an electride, count as an atom's unless the density has a maximum there.", "The values leave out spin–orbit coupling.", "The remaining notes are on the crystal's structure and ground state.", "r²SCAN can give a metal moments that are too large, or that the real one lacks, and can choose the wrong order."], "structure": {"cell": {"a": 3.897, "b": 7.153, "c": 11.628}, "sites": [["Ni", "2a", 0, 0, 0], ["Ni", "4i", 0, 0, 0.3247], ["Ni", "4j", 0.5, 0, 0.1653], ["Pt", "4h", 0, 0.2552, 0.5], ["Pt", "8l", 0, 0.2528, 0.1675], ["As", "2d", 0.5, 0, 0.5]], "relaxed_in": "r²SCAN", "starting_structure": "a calculated one from the Alexandria database"}, "values": {"mean_charges_e": {"Ni": 0.44, "Pt": -0.42, "As": 0.36}, "mean_basin_volumes_Å3": {"Ni": 10.0, "Pt": 16.5, "As": 13.1}}, "ground_state": {"method": "r²SCAN", "program": "our DFT code", "energy_above_hull_meV_per_atom": 77, "magnetic_order": "ferromagnetic"}, "run_times": {"this_property": ["Our DFT code, r²SCAN single point with Bader charges (12 atoms, 640 k-points, spin-polarised): 3.8 min on 16 vCPUs (Intel Xeon)."]}}